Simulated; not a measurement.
{"formula": "Mg2ZnSn", "space_group": "Fm-3m", "property": "relaxed structure and formation energy", "method": {"name": "r²SCAN", "program": "dft", "known_error": "On alloys and other crystals with few anions or none in our tests, it missed measured formation enthalpies by 0.05 eV per atom and volumes by 1.5% on average. Its competing phases and elements may have used any of our builds. Put on one zero, their energies agreed within 0.13 meV per atom in nine of ten, but about one magnetic run in fifty ended in another state."}, "notes": ["A learned potential took the relaxation's first steps, and DFT finished it. No distortion of lower symmetry was looked for, except any that an order of spins or orbitals brings, so the crystal may be unstable against one.", "The values with spin–orbit coupling rest on a further run, with no atom moved. All the others leave it out.", "The hull is built from a list of measured and predicted phases of these elements, in the same method. Most of those were relaxed by a learned potential and then loosely by DFT, which in a few left the potential's cell as it was.", "The states at the Fermi level are averaged over about 0.1 eV.", "The formation energy is relative to hcp Mg, hcp Zn and grey Sn.", "Our list of phases has no other structure of this formula, so none was compared.", "r²SCAN puts grey tin, the reference for Sn, about 0.1 eV per atom too far below white tin, the metal (against the real difference in Mehl et al., arXiv:2010.07168). So a metal's formation energy can be about 0.1 eV too high for each Sn atom, as our fit to measured intermetallics also finds, with a wide scatter. That changes its energy above the hull only where elemental Sn is a competing phase."], "values": {"formation_energy_eV_per_atom": -0.041, "energy_above_hull_meV_per_atom": 168, "cohesive_energy_eV_per_atom": 2.08, "band_gap_eV": 0.0, "states_at_fermi_level_per_eV_per_atom": 0.25, "unenhanced_sommerfeld_coefficient_mJ_per_K2_per_mol_of_atoms": 0.59, "density_g_per_cm3": 4.65, "volume_Å3_per_atom": 20.77, "magnetic_order": "none", "formation_energy_with_spin_orbit_eV_per_atom": -0.041, "band_gap_with_spin_orbit_eV": 0.0, "states_at_fermi_level_with_spin_orbit_per_eV_per_atom": 0.25, "dimensions_of_bonding": 3, "is_polar": false, "nearest_neighbours_Å": {"Mg–Sn": 3.0, "Mg–Zn": 3.0}, "neighbours": {"Mg": "4 Sn at 3.00 Å, 4 Zn at 3.00 Å and 6 Mg at 3.46 Å", "Zn": "8 Mg at 3.00 Å and 6 Sn at 3.46 Å", "Sn": "8 Mg at 3.00 Å and 6 Zn at 3.46 Å"}, "lowest_mixture_of_other_formulas": [{"formula": "Mg2Sn", "space_group": "Fm-3m", "share_of_atoms": 0.562, "formation_energy_eV_per_atom": -0.26, "structure_is_from": "the Materials Project"}, {"formula": "MgZn2", "space_group": "P6_3/mmc", "share_of_atoms": 0.375, "formation_energy_eV_per_atom": -0.165, "structure_is_from": "the Materials Project"}, {"formula": "Sn", "share_of_atoms": 0.062}], "energy_above_that_mixture_meV_per_atom": 168}, "structure": {"cell": {"a": 6.926}, "sites": [["Mg", "8c", 0.25, 0.25, 0.25], ["Zn", "4a", 0, 0, 0], ["Sn", "4b", 0.5, 0.5, 0.5]], "relaxed_in": "r²SCAN", "before_relaxation": {"source": "a calculated one from the Alexandria database", "space_group": "Fm-3m", "cell": {"a": 6.997}, "sites": [["Mg", "8c", 0.25, 0.25, 0.25], ["Zn", "4a", 0, 0, 0], ["Sn", "4b", 0.5, 0.5, 0.5]]}}, "notes_on_the_results": {"notes": ["No moments survive from a start with parallel spins.", "Its electrons could fill whole bands, but these overlap the next by at least 0.71 eV."]}, "run_times": {"relaxation_and_ground_state": ["The learned potential PET-MAD, first guess at the structure, which DFT may not use (4 atoms): 12 s on 4 vCPUs (AMD EPYC).", "r²SCAN single point, 3 runs (4 atoms): from 5 s (7×7×7 k-mesh, spin-polarised, light settings) to 8 s (5×5×5 k-mesh, spin-polarised) on 4 vCPUs (Intel Xeon), summing to 19 s.", "r²SCAN relaxation, 2 runs (4 atoms, 4 steps): 13 s (8×8×8 k-mesh) and 17 s (14×14×14 k-mesh) on 4 vCPUs (Intel Xeon).", "r²SCAN single point with band energies (4 atoms, 8×8×8 k-mesh, bands at 108 k-points): 8 s on 4 vCPUs (Intel Xeon).", "r²SCAN single point with density of states (4 atoms, 12×12×12 k-mesh): 13 s on 4 vCPUs (Intel Xeon).", "r²SCAN+SOC single point with density of states (4 atoms, 12×12×12 k-mesh): 9 s on 16 vCPUs (Intel Xeon).", "Together these used 7.9 vCPU-minutes."]}}